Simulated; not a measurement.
{"material": "an amorphous solid of 64.0% SiO₂, 36.0% Li₂O by moles", "nominal_atomic_percent": {"Li": 24.0, "O": 54.67, "Si": 21.33}, "how_its_cells_were_made": "The learned potential PET-MAD-S 1.6 cooled 6 melts of about 100 atoms (starting temperature 3400 to 4400 K) at 93 to 120 K/ps, with its pressure corrected to DFT's, to 45% of their starting temperature, and then to 300 K in a few ps. VASP, in r²SCAN+rVV10 without spin, then relaxed each glass's atoms and volume at 0 K. Springs kept the hot anions from pairing. So fast a quench leaves more disorder than a real glass has, and the composition may really crystallise or unmix.", "cell": "Number 2 of 6. One cell's values scatter about the glass's.", "atoms_in_the_cell": {"Li": 24, "O": 56, "Si": 22}, "structure": {"method": "A learned potential's quench, last relaxed in r²SCAN+rVV10 by our DFT code.", "cubic_cell_side_angstrom": 10.603, "positions_angstrom": {"Li": [[2.94, 8.61, 1.72], [9.17, 9.01, 4.72], [4.62, 9.85, 3.22], [7.13, 9.53, 8.1], [7.8, 1.96, 3.57], [0.67, 5.54, 6.04], [3.69, 3.64, 10.58], [5.78, 1.6, 9.98], [4.71, 4.18, 7.25], [3.26, 2.17, 8.47], [5.49, 1.37, 2.16], [5.74, 2.4, 5.15], [6.92, 6.53, 8.06], [6.34, 4.78, 4.58], [9.45, 8.02, 8.05], [4.95, 8.86, 9.04], [5.97, 3.93, 1.62], [2.77, 5.6, 1.51], [2.99, 7.42, 6.88], [10.37, 0.5, 4.24], [6.09, 8.39, 1.18], [7.94, 7.41, 10.24], [5.64, 6.34, 1.64], [6.67, 3.77, 8.64]], "O": [[1.44, 7.14, 5.81], [3.23, 3.13, 3.16], [7.93, 2.72, 9.89], [6.39, 9.0, 4.96], [5.33, 2.48, 8.1], [10.48, 2.63, 9.0], [5.83, 8.18, 7.45], [8.53, 7.0, 3.91], [0.35, 9.37, 4.5], [6.83, 6.41, 5.79], [0.22, 10.15, 9.94], [1.22, 4.15, 1.84], [4.44, 7.26, 5.32], [2.37, 3.6, 9.39], [10.36, 5.0, 10.47], [3.31, 6.5, 8.99], [4.46, 2.07, 0.63], [0.39, 4.92, 7.96], [6.75, 5.24, 2.79], [3.48, 5.66, 3.49], [8.86, 0.74, 8.46], [2.69, 9.34, 5.85], [9.65, 2.86, 1.3], [1.89, 1.19, 5.33], [4.57, 5.17, 0.49], [1.71, 2.82, 7.08], [9.17, 5.19, 5.79], [3.86, 0.7, 7.07], [4.64, 4.0, 5.28], [5.54, 7.45, 10.19], [1.39, 0.08, 7.68], [8.94, 7.9, 6.31], [1.96, 1.56, 1.54], [0.63, 7.14, 9.18], [2.55, 8.14, 3.63], [8.32, 0.21, 4.48], [5.59, 5.28, 8.58], [8.28, 3.28, 7.48], [6.45, 0.65, 6.4], [5.75, 0.02, 8.89], [3.87, 10.29, 1.54], [7.09, 2.27, 1.76], [7.63, 7.25, 1.42], [2.68, 0.72, 9.86], [8.47, 9.0, 9.38], [8.75, 6.3, 8.78], [8.68, 0.53, 0.48], [10.13, 2.77, 5.83], [2.24, 7.19, 0.75], [2.5, 8.88, 9.25], [1.9, 4.17, 5.08], [4.87, 7.81, 2.66], [7.53, 3.24, 4.96], [9.39, 5.3, 2.26], [5.75, 0.74, 3.91], [0.69, 2.41, 3.74]], "Si": [[3.37, 4.26, 4.35], [8.33, 2.09, 0.79], [3.29, 0.97, 0.78], [8.75, 3.6, 5.92], [10.23, 5.84, 9.1], [1.14, 2.68, 5.44], [8.04, 6.2, 2.55], [5.39, 0.93, 7.63], [2.46, 0.19, 6.46], [9.21, 10.34, 9.75], [3.89, 7.22, 3.76], [1.14, 3.52, 8.42], [1.73, 2.76, 2.58], [8.46, 6.65, 5.49], [1.65, 10.26, 9.21], [6.79, 10.6, 4.9], [4.79, 6.09, 9.74], [8.96, 2.34, 8.62], [10.28, 4.36, 1.33], [5.88, 7.78, 5.92], [2.14, 7.36, 9.79], [1.56, 8.46, 4.94]]}}, "density": {"method": "The volume that VASP's r²SCAN+rVV10 gave after the learned potential's quench.", "known_error": "It was 4% from the measured density (root mean square) in 45 oxide glasses and dense films.", "g_per_cm3": 2.34}, "thermal_conductivity": {"method": "Calculated by the harmonic theory of Allen and Feldman, in r²SCAN+rVV10 without spin, by our plane-wave PAW DFT code. That relaxed the cell's atoms again at its volume, to 0.003 eV/Å, and found its force constants by perturbation theory, at 500 eV and Γ. They were interpolated to 4×4×4 wavevectors, with the long-ranged forces of the Born charges. A mode's diffusivity sums its couplings to the others by the heat flux, and we gave that sum's delta function a Gaussian's standard deviation of 1.4 meV, which is four spacings of the lower half of the modes. The modes have Bose–Einstein statistics, and the structure is frozen at every temperature. Anharmonicity, the long free paths of sound waves, any electrons' heat and a film's interfaces are left out.", "known_error": "It usually reads low, and it failed its check on films. For about 55 bulk oxide glasses at room temperature, it gave a median 0.8 of the measured value, and 0.65 to 1.1 for eight in ten. About a quarter of those were measured as diffusivities, which we multiplied by our own heat capacities. For 19 oxide and nitride films the median was 0.8 too, but that range was 0.5 to 1.6, and it predicted the changes between one laboratory's films no better than assuming none. In–Zn and In–Ga–Zn oxides read 0.45 to 0.75, and no oxide of Hf or Zr could be checked. Other temperatures are nearly unchecked, and the cold values can be much lower still, as Si₃N₄'s was at 100 K.", "at_300_k_w_per_m_k": 1.05, "along_x_y_and_z_at_300_k_w_per_m_k": [0.997, 1.13, 1.03], "by_temperature_w_per_m_k": {"100 K": 0.475, "150 K": 0.696, "200 K": 0.854, "250 K": 0.967, "300 K": 1.05, "400 K": 1.16, "500 K": 1.22, "600 K": 1.27}}, "dielectric_response": {"method": "Perturbation theory in r²SCAN+rVV10 by our DFT code, on a shifted 2×2×2 mesh, with the ions' part from the harmonic modes at Γ. One soft mode can dominate that part in a cell.", "known_error": "These weren't themselves checked against measurements. In 356 oxide cells both constants were a median 2% above those of a method in VASP, whose static constant erred by about 25% against measured oxides. That one was 1.6 to 1.8 times too high for five of nine films with much La or Zr, and only 0.4 to 0.6 of the four highest measured constants, those of Nb₂O₅, SrTa₂O₆, LaLuO₃ and a bismuth borate.", "electronic_dielectric_constant": 2.39, "static_dielectric_constant": 6.44, "mean_born_charges_e": {"Li": 1.04, "O": -1.65, "Si": 3.06}}, "run_times": ["r²SCAN+rVV10 relaxation, perturbation theory with a field and Allen–Feldman sums in our DFT code (102 atoms): 348 s on 16 vCPUs (AMD EPYC)."]}